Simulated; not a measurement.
{"formula": "Ru2MnSn", "space_group": "Fm-3m", "property": "relaxed structure and formation energy", "method": {"name": "r²SCAN", "program": "dft", "known_error": "On magnetic metals in our tests, it missed measured formation enthalpies by 0.08 eV per atom and volumes by 2% on average."}, "notes": ["A learned potential took the relaxation's first steps, and DFT finished it. No distortion of lower symmetry was looked for, except any that an order of spins or orbitals brings, so the crystal may be unstable against one.", "The values with spin–orbit coupling rest on a further run, with no atom moved and the spins started along c. All the others leave it out.", "The hull is built from a list of measured and predicted phases of these elements, in the same method. Most of those were relaxed by a learned potential and then loosely by DFT, which in a few left the potential's cell as it was.", "In our tests the cohesive energies of 22 transition metals missed by 0.4 eV per atom on average, and a compound carries its elements' errors in proportion.", "The states at the Fermi level are averaged over about 0.1 eV.", "Our list of phases has no other structure of this formula, so none was compared.", "The relaxed crystal is itself among the listed phases, one from the Materials Project.", "r²SCAN puts grey tin, the reference for Sn, about 0.1 eV per atom too far below white tin, the metal (against the real difference in Mehl et al., arXiv:2010.07168). So a metal's formation energy can be about 0.1 eV too high for each Sn atom, as our fit to measured intermetallics also finds, with a wide scatter. That changes its energy above the hull only where elemental Sn is a competing phase.", "r²SCAN can give a metal moments that are too large, or that the real one lacks, and can choose the wrong order."], "values": {"formation_energy_eV_per_atom": -0.219, "energy_above_hull_meV_per_atom": 0, "cohesive_energy_eV_per_atom": 4.99, "band_gap_eV": 0.0, "states_at_fermi_level_per_eV_per_atom": 0.61, "unenhanced_sommerfeld_coefficient_mJ_per_K2_per_mol_of_atoms": 1.44, "density_g_per_cm3": 10.44, "volume_Å3_per_atom": 14.94, "magnetic_order": "antiferromagnetic", "kind_of_order_is_decided_in_this_method": true, "net_moment_μB_per_formula_unit": 0.0, "formation_energy_with_spin_orbit_eV_per_atom": -0.217, "band_gap_with_spin_orbit_eV": 0.0, "states_at_fermi_level_with_spin_orbit_per_eV_per_atom": 0.62, "dimensions_of_bonding": 3, "is_polar": false, "nearest_neighbours_Å": {"Ru–Mn": 2.69, "Ru–Sn": 2.69}, "neighbours": {"Ru": "4 Sn at 2.69 Å, 4 Mn at 2.69 Å and 6 Ru at 3.10 Å", "Mn": "8 Ru at 2.69 Å and 6 Sn at 3.10 Å", "Sn": "8 Ru at 2.69 Å and 6 Mn at 3.10 Å"}, "lowest_mixture_of_other_formulas": [{"formula": "MnRu", "space_group": "Pm-3m", "share_of_atoms": 0.5, "formation_energy_eV_per_atom": -0.122, "structure_is_by_analogy": true}, {"formula": "Ru2Sn3", "space_group": "P-4c2", "share_of_atoms": 0.417, "formation_energy_eV_per_atom": -0.151, "structure_is_from": "the Materials Project"}, {"formula": "Ru", "share_of_atoms": 0.083}], "energy_above_that_mixture_meV_per_atom": -96}, "structure": {"cell": {"a": 6.206}, "sites": [["Ru", "8c", 0.25, 0.25, 0.25], ["Mn", "4a", 0, 0, 0], ["Sn", "4b", 0.5, 0.5, 0.5]], "relaxed_in": "r²SCAN", "before_relaxation": {"source": "a calculated one from the Materials Cloud three-dimensional crystals database, as copied in the data set Massive Atomic Diversity", "space_group": "Fm-3m", "cell": {"a": 6.146}, "sites": [["Ru", "8c", 0.25, 0.25, 0.25], ["Mn", "4a", 0, 0, 0], ["Sn", "4b", 0.5, 0.5, 0.5]]}}, "notes_on_the_results": {"notes": ["The formation energy is relative to hcp Ru, antiferromagnetic δ-Mn (lower in r²SCAN than its usual form) and grey Sn."]}, "run_times": {"relaxation_and_ground_state": ["r²SCAN single point, 6 runs (spin-polarised): from 5 s (4 atoms, 9×9×9 k-mesh, light settings) to 45 s (8 atoms, 512 k-points, light settings) on 4 vCPUs, summing to 1.7 min.", "r²SCAN single point, 2 runs (spin-polarised): 8 s (8 atoms, 864 k-points) and 43 s (16 atoms, 256 k-points, light settings) on 16 vCPUs.", "r²SCAN relaxation (4 atoms, 9×9×9 k-mesh, spin-polarised, 4 steps): 13 s on 4 vCPUs (AMD EPYC).", "r²SCAN relaxation, 2 runs (spin-polarised): 12 s (4 atoms, 15×15×15 k-mesh, 4 steps) and 21 s (8 atoms, 392 k-points, 5 steps) on 16 vCPUs (AMD EPYC).", "r²SCAN single point with band energies (8 atoms, 864 k-points, bands at 180 k-points, spin-polarised): 12 s on 16 vCPUs (AMD EPYC).", "r²SCAN single point with density of states (8 atoms, 196 k-points, 1,568-point k-mesh for the density of states, spin-polarised): 6 s on 16 vCPUs (AMD EPYC).", "r²SCAN+SOC single point with density of states (8 atoms, 196 k-points, 1,568-point k-mesh for the density of states): 1.9 min on 16 vCPUs (AMD EPYC).", "Together these used 65 vCPU-minutes."]}}